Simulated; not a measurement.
{"formula": "Mn3GeCl8", "space_group": "R-3m", "property": "band gap", "method": {"name": "HSE06, without phonons or spin–orbit coupling", "program": "dft"}, "notes": ["Whether the gap is direct is judged in the zone of the magnetic cell, which is twice as large as the crystal's primitive cell and folds its bands.", "Excitations within a partly filled d shell can absorb light far below this gap.", "The remaining notes are on the crystal's structure and ground state.", "r²SCAN+U+rVV10 can choose the wrong magnetic order, or give one to a crystal that really has none."], "values": {"band_gap_eV": 4.34, "gap_type": "indirect", "least_direct_gap_eV": 4.48, "sizes_of_the_largest_moments_within_atomic_spheres_μB": {"Mn": 4.51}}, "structure": {"cell": {"a": 7.492, "c": 17.425}, "sites": [["Mn", "9d", 0.5, 0, 0.5], ["Ge", "3b", 0, 0, 0.5], ["Cl", "6c", 0, 0, 0.2461], ["Cl", "18h", 0.1603, 0.8397, 0.0859]], "relaxed_in": "r²SCAN+U+rVV10 (U = 1.7 eV on Mn)", "starting_structure": "a calculated one from the Alexandria database"}, "ground_state": {"method": "r²SCAN+U+rVV10", "program": "dft", "energy_above_hull_meV_per_atom": 26, "band_gap_eV": 3.68, "magnetic_order": "antiferromagnetic"}, "notes_on_the_results": {"notes": ["The remaining notes are on the crystal's structure and ground state.", "The crystal's relaxation began in space group C2/m with 12 atoms in the primitive cell, and ended within 0.03 Å of the higher symmetry of space group R-3m."], "on_the_method": {"known_error": "We have no test on such salts of divalent manganese, and in our tests on ten ionic halides without moments, to which it gave 4 to 6 eV, HSE06 was 1.1 to 2.6 eV narrower than the measured band gap."}}, "run_times": {"this_property": ["HSE06 single point with band energies (24 atoms, 15 k-points, bands at 7 k-points, spin-polarised): 86 s on 16 vCPUs (AMD EPYC)."]}}